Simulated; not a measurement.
{"formula": "Ge3TeSe2", "space_group": "P3m1", "property": "second-order optical susceptibility", "method": {"name": "r²SCAN perturbation theory to third order, for the electrons at low frequency with the ions held, on the structure from r²SCAN+rVV10", "program": "The DFT code, with our own scripts for the figures over directions", "known_error": "The error of these figures isn't known, since our tests against measurement counted no such run."}, "notes": ["The response has local fields but no excitons, and keeps r²SCAN's own gap, which is about 0.9 eV on its k-mesh, though a mesh can miss the band edges.", "The values leave out spin–orbit coupling.", "The remaining notes are on the crystal's structure and ground state.", "Without spin–orbit coupling, a narrow gap in r²SCAN+rVV10 of a compound of Sb, Te, Hg or Tl can be too wide as well as too narrow.", "With spin–orbit coupling a gap in r²SCAN+rVV10 is usually too narrow, so it needn't be nearer the real one than the gap without."], "caution": "Some of these results are doubtful; see the notes after them.", "values": {"powder_d_pm_per_V": null, "largest_d_with_pump_and_harmonic_polarised_alike_pm_per_V": null}, "structure": {"cell": {"a": 4.007, "c": 10.456}, "sites": [["Ge", "1a", 0, 0, 0], ["Ge", "1b", "1/3", "2/3", 0.323], ["Ge", "1c", "2/3", "1/3", 0.6801], ["Te", "1a", 0, 0, 0.4702], ["Se", "1b", "1/3", "2/3", 0.8038], ["Se", "1c", "2/3", "1/3", 0.1246]], "relaxed_in": "r²SCAN+rVV10", "starting_structure": "a calculated one from the Open Quantum Materials Database"}, "ground_state": {"method": "r²SCAN+rVV10", "program": "dft", "energy_above_hull_meV_per_atom": 55, "magnetic_order": "none"}, "notes_on_the_results": {"notes": ["This run failed a check, so its figures are only in these notes, as calculated, and aren't given as values. In r²SCAN+rVV10 the least direct gap is only 0.63 eV, under our limit of 0.7 eV, below which a response of third order depends strongly on the gap, and may not be converged.", "d = χ⁽²⁾/2 in pm/V, with x along a and z along c: d₃₁ = −1396, d₂₂ = +1254, d₃₃ = −185, and symmetry gives the rest.", "Kurtz and Perry's root mean square over orientations, as for a powder, is 1642 pm/V. With the pump and its harmonic polarised alike, d reaches 2416 pm/V, at θ = 62° from z and φ = 30° from x.", "The electrons' refractive index at low frequency is 5.536 for light polarised across c and 5.061 along it. Miller's ratio, the powder's d over the cube of the mean susceptibility of 28.0, is 0.075 pm/V. The run bounds its own numerical error at 2.12 pm/V in an entry of d."]}, "run_times": {"this_property": ["r²SCAN DFPT Raman tensors and χ⁽²⁾ with their ground state (6 atoms, 108 k-points, 720-point k-mesh for the density and further k-points of its own for the field's response): 19 min on 16 vCPUs (AMD EPYC)."]}}